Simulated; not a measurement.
{"formula": "Ba2FeTaO6", "space_group": "Fm-3m", "property": "band gap and magnetic moments under pressure", "method": {"name": "r²SCAN+U (U = 2.5 eV on Fe), from cells of slightly less and more volume with the shape and atoms relaxed, at 0 K", "program": "dft", "known_error": "In our tests of r²SCAN on nine mostly stiff crystals without moments, the gap's dE/d ln V was on average 1.0 eV from the measured one and its dE/dP 7 meV per GPa, though a soft crystal's error per GPa can be many times that, and those tests say nothing of a magnet's slopes."}, "notes": ["The slopes leave out spin–orbit coupling, which can change them.", "The remaining notes are on the crystal's structure and ground state.", "In our tests on oxides, the gap in r²SCAN with a U missed measured ones by 0.5 eV on average, and was about as often too wide as too narrow.", "r²SCAN+U can choose the wrong magnetic order, or give one to a crystal that really has none."], "caution": "Some of these results are doubtful; see the notes after them.", "structure": {"cell": {"a": 8.119}, "sites": [["Ba", "8c", 0.25, 0.25, 0.25], ["Fe", "4a", 0, 0, 0], ["Ta", "4b", 0.5, 0.5, 0.5], ["O", "24e", 0.2538, 0, 0]], "relaxed_in": "r²SCAN+U (U = 2.5 eV on Fe)", "starting_structure": "a calculated one from the Materials Project"}, "values": {"gap_slope_with_pressure_meV_per_GPa": null, "gap_slope_with_log_volume_eV": null, "least_direct_gap_slope_with_log_volume_eV": null, "log_moment_slope_with_log_volume": 0.04, "hydrostatic_bulk_modulus_GPa": 168}, "ground_state": {"method": "r²SCAN+U", "program": "dft", "energy_above_hull_meV_per_atom": 0, "band_gap_eV": 2.52, "band_gap_with_spin_orbit_eV": 2.45, "magnetic_order": "antiferromagnetic"}, "notes_on_the_results": {"notes": ["With 2% less and more volume (steps of 0.02 in ln V), and the shape and atoms relaxed, in the same magnetic order, the pressure changes by +3.51 and −3.20 GPa, which is a bulk modulus of 168 GPa.", "The r²SCAN+U gap changes by +33 meV when squeezed and by −42 meV when stretched. Those make no single slope. The squeezed side alone gives a dE/d ln V of −1.65 eV and the stretched side −2.09, and neither counts as a result.", "The least direct gap changes by +34 meV when squeezed and by −49 meV when stretched. Those make no single slope. The squeezed side alone gives a dE/d ln V of −1.72 eV and the stretched side −2.47, and neither counts as a result.", "The integral of the spin density's size, which is 0.50 μB per atom, changes by −0.08% when squeezed and by +0.07% when stretched, so d ln m/d ln V is 0.04."]}, "run_times": {"this_property": ["r²SCAN+U relaxation in a fixed cell, 5 runs (20 atoms, 196 k-points, spin-polarised): from 17 s (1 step) to 31 s (3 steps) on 16 vCPUs (AMD EPYC), summing to 1.9 min.", "r²SCAN+U single point with band energies, 3 runs (20 atoms, 196 k-points, spin-polarised): from 14 s (bands at 26 k-points) to 18 s (bands at 20 k-points) on 16 vCPUs (AMD EPYC), summing to 47 s.", "Together these used 43 vCPU-minutes."]}}